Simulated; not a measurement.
{"property": "XPS core-level shifts at a defect", "host": "bixbyite Sc₂O₃", "formula": "Sc2O3", "space_group": "Ia-3", "defect": "a vacancy of O next to a vacancy of Sc", "symbol": "v_O–v_Sc(-1)", "charge": -1, "series": ["Core-level shifts of the host's atoms around native defects in bixbyite Sc₂O₃"], "method": "Every value is calculated by DFT, and not measured, in the plane-wave PAW program VASP 6.6.1. The cell has 160 sites, on a lattice from r²SCAN in our DFT code, with one mean-value k-point, a cutoff of 410 eV and the PAW files O and Sc_sv. The start is the lowest state of this charge in an earlier search of many sites, shapes and spins, in r²SCAN and HSE06. Its relaxation is in the meta-GGA r²SCAN, as a closed shell. That state's bonds, charges and core levels are used to choose at most three atoms, within 5.5 Å of the defect. On that structure, r²SCAN, the screened hybrid HSE06 and the GGA PBEsol give each one's binding energy as the difference of two total energies (ΔSCF), without and with a whole core hole. Its electron leaves the cell, the valence electrons relax, and the atoms and the other core electrons are held. The hole has no spin, and there is no spin–orbit coupling. Such an energy holds a constant of the PAW file, so only its shift is given, from a reference in the same supercell. Our own code aligns each cell with the perfect one by its far atoms' core levels, and takes out the potential of a charged defect's images, as Kumagai and Oba's point charges (Phys. Rev. B 89, 195205) in the crystal's calculated static permittivity. Bader charges are from critic2, with the smooth valence density summed in the whole density's basins, so they can differ from all-electron ones. The warm-ups start from neutral atoms' density, which in a charged cell draws a harmless warning from VASP's mixer (BRMIX).", "definitions": "A positive shift is to a higher binding energy. It's that between two peaks of one sample, with one Fermi level, in the limit of few defects. A defect that moves the Fermi level also moves all the peaks together, which isn't counted. A charged defect's own potential is counted, with no screening by free carriers or by a nearby defect of the other sign. The initial-state part is from the Kohn–Sham core level in the ground state, and the screening part is the rest, which is negative where the electrons screen the hole better than at the reference. The final state is the one that an SCF with a closed shell reached, and there are no satellites, widths or intensities. Few atoms lie beside a dilute defect, so a shift doesn't show that its peak could be seen. A small v is a vacancy.", "lab_check": "This method missed its lab check, whose mark was a mean miss of 25%. On 36 shifts of a host's atom with one or two known bonds changed, r²SCAN's mean miss was 0.63 eV, or 56% of the measured shifts' mean size (59% in HSE06 and 52% in PBEsol). Of the 34 that were measured at 0.3 eV or more, it gave 33 the right sign and 1 almost no shift, but it gave the smaller shift of Si–H in silicon the wrong sign. All are lines of O, C, Si, Ge or As, so no metal's line was checked, and none was measured at a lone defect in a bulk crystal. They are of the same bond at a surface, at an interface or in a film, where its strain, screening and charge differ. Our shift was too large in 13 of the 14 where our defect was charged (mostly O–H), and too small in 15 of the 22 where it was neutral. On 6 shifts between two forms of a guest, mostly in heavily doped or implanted samples, r²SCAN's mean miss was 2.55 eV (89%), with every sign right. Most of that miss is from two shifts in SiO₂ between forms of opposite charge, which it made about 2.5 times too large.", "known_error": "In our tests in r²SCAN, a cell about twice as large moved 35 shifts at 16 charged defects by a mean 0.02 eV (1.5% of their mean size) and at most 0.08, and 12 shifts at 6 neutral ones by a mean 0.04 eV (6%) and at most 0.15, at a deep defect in silicon. A cutoff of 600 eV with harder PAW files for the light elements moved 20 shifts by a mean 0.01 eV (0.7%). Like atoms' core levels in the perfect cells differ by up to 0.04 eV, and mostly by under 0.01, so a shift of under 0.1 eV means little. Searching 61 defects again, with three times the random moves, found a lower state at 7 of their 183 stable charges (4%).", "lines": [{"line": "O 1s", "atom": "O7", "which": "the O whose bonds the defect changes most, or one of several such, which is on or near a site of its own, 2.4 Å from the nearest part of the defect", "neighbours_in_r²SCAN": "3 Sc at 1.97 to 2.04 Å", "Bader_charge_in_r²SCAN_e": -1.3, "against": "the line of O in the perfect crystal", "shift_eV": {"r²SCAN": -1.04, "HSE06": -1.13, "PBEsol": -0.98}, "agreement_between_methods": "The three methods agree on the sign. They span 0.15 eV, or 14% of their mean size.", "parts_in_r²SCAN_eV": {"initial_state": -1.01, "screening": -0.03}, "alignment_and_images_included_in_r²SCAN_eV": -0.32, "reference_sites_in_r²SCAN": [{"neighbours": "4 Sc at 2.08 to 2.16 Å", "Bader_charge_e": -1.38}]}, {"line": "Sc 2p", "atom": "Sc5", "which": "the Sc whose bonds the defect changes most, or one of several such, which is on or near a site of its own, 2.3 Å from the nearest part of the defect", "neighbours_in_r²SCAN": "5 O at 1.97 to 2.13 Å", "Bader_charge_in_r²SCAN_e": 2.01, "against": "the line of Sc on the same kind of site in the perfect crystal", "shift_eV": {"r²SCAN": -0.39, "HSE06": -0.39, "PBEsol": -0.38}, "shift_from_the_mean_line_of_all_its_sites_eV": {"r²SCAN": -0.42, "HSE06": -0.42, "PBEsol": -0.41}, "agreement_between_methods": "The three methods agree on the sign. They span 0.01 eV, or 3% of their mean size.", "parts_in_r²SCAN_eV": {"initial_state": -0.41, "screening": 0.02}, "alignment_and_images_included_in_r²SCAN_eV": -0.32, "reference_sites_in_r²SCAN": [{"share": 0.25, "neighbours": "6 O at 2.12 Å", "Bader_charge_e": 2.08, "shift_from_the_mean_eV": 0.07}, {"is_this_atom's": true, "share": 0.75, "neighbours": "6 O at 2.08 to 2.16 Å", "Bader_charge_e": 2.07, "shift_from_the_mean_eV": -0.02}]}, {"line": "Sc 2p", "atom": "Sc13", "which": "of the Sc at and around the defect, the one with the largest initial-state shift, which is on or near a site of its own, 3.1 Å from the nearest part of the defect", "neighbours_in_r²SCAN": "6 O at 1.99 to 2.23 Å", "Bader_charge_in_r²SCAN_e": 2.07, "against": "the line of Sc on the same kind of site in the perfect crystal", "shift_eV": {"r²SCAN": -0.73, "HSE06": -0.8, "PBEsol": -0.68}, "shift_from_the_mean_line_of_all_its_sites_eV": {"r²SCAN": -0.65, "HSE06": -0.71, "PBEsol": -0.62}, "agreement_between_methods": "The three methods agree on the sign. They span 0.12 eV, or 16% of their mean size.", "parts_in_r²SCAN_eV": {"initial_state": -0.75, "screening": 0.02}, "alignment_and_images_included_in_r²SCAN_eV": -0.31, "reference_sites_in_r²SCAN": [{"is_this_atom's": true, "share": 0.25, "neighbours": "6 O at 2.12 Å", "Bader_charge_e": 2.08, "shift_from_the_mean_eV": 0.07}, {"share": 0.75, "neighbours": "6 O at 2.08 to 2.16 Å", "Bader_charge_e": 2.07, "shift_from_the_mean_eV": -0.02}]}], "structure_in_r²SCAN": {"shape": "A 6-fold site of Sc is empty. A 4-fold site of O is empty. The two empty sites are 2.08 Å apart. The empty site of Sc is of kind 2 of 2, which has 6 O at 2.08 to 2.16 Å in the perfect crystal.", "largest_force_eV_per_Å": 0.03, "triplet_above_the_closed_shell_at_this_structure_and_k_point_eV": 4.02, "nearest_and_most_shifted_atoms": {"columns": "atom, x, y and z (Å from the defect's middle), Bader charge (e), and initial-state shift (eV; O 1s and Sc 2p) from its own site in the perfect crystal, or for one of the defect's own atoms from its reference", "rows": ["O1 -1.434 -1.607 0.877 -1.32 -0.86", "O2 1.061 0.739 -1.880 -1.34 -0.63", "Sc3 -0.560 2.073 2.168 +2.03 -0.08", "O4 -1.983 -1.784 -2.020 -1.32 -0.96", "Sc5 1.736 2.015 -0.528 +2.01 -0.41", "Sc6 2.179 -0.272 2.203 +2.03 -0.04", "O7 0.962 -2.251 -1.616 -1.30 -1.01", "O8 -1.872 1.222 -1.612 -1.31 -0.96", "O9 3.007 0.925 0.704 -1.41 +0.19", "O10 0.848 0.973 3.264 -1.41 +0.20", "O11 0.900 3.112 1.096 -1.41 +0.06", "Sc12 -2.501 -2.876 -0.405 +2.07 -0.51", "Sc13 -0.482 -2.901 -2.816 +2.07 -0.75", "Sc14 -2.840 -0.162 -2.797 +2.07 -0.55", "Sc15 1.926 -0.880 -2.788 +2.07 -0.39", "Sc16 -0.439 1.865 -2.820 +2.07 -0.50", "Sc17 2.337 -3.011 -0.432 +2.06 -0.51"]}, "primitive_cell_Å": ["4.9169 4.9169 4.9169", "4.9169 -4.9169 -4.9169", "-4.9169 4.9169 -4.9169"], "supercell_matrix": [[1, 2, 1], [-2, -1, -1], [-1, 0, 1]], "nearest_image_Å": 13.9}, "run_times": ["r²SCAN relaxation in VASP, with core levels and a triplet's single point (158 atoms): 1,866 s on 16 vCPUs (AMD EPYC).", "r²SCAN relaxation of the perfect cell in VASP, with core levels (160 atoms): 527 s on 16 vCPUs (AMD EPYC).", "r²SCAN single point in VASP, and its Bader charges in critic2, 2 runs (158 to 160 atoms): 238 to 316 s each on 16 vCPUs (AMD EPYC).", "r²SCAN single points without a core hole and with each, in VASP, from a semilocal warm-up, 3 runs (158 to 160 atoms): 602 to 2,058 s each on 16 vCPUs (AMD EPYC).", "HSE06 single point without a core hole, in VASP, from a semilocal warm-up, 2 runs (158 to 160 atoms): 1,832 to 2,225 s each on 16 vCPUs (AMD EPYC, Intel Xeon).", "HSE06 single point with a core hole, in VASP, from a semilocal warm-up, 6 runs (158 to 160 atoms): 1,684 to 2,953 s each on 16 vCPUs (AMD EPYC, Intel Xeon).", "PBEsol single points without a core hole and with each, in VASP, from a semilocal warm-up, 3 runs (158 to 160 atoms): 610 to 1,525 s each on 16 vCPUs (AMD EPYC).", "PBEsol single point without a core hole, in VASP, from a semilocal warm-up (160 atoms): 157 s on 16 vCPUs (AMD EPYC)."]}